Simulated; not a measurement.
{"formula": "RbCu2CrS4", "space_group": "Ama2", "property": "electric field gradients and quadrupole couplings", "method": {"name": "r²SCAN", "program": "dft", "known_error": "In our tests on 74 crystals, none a known magnet or with a U, 83 quadrupole couplings lay typically 10% from the measured ones, but small ones can be far off, and in four salts with nearly degenerate d orbitals Fe's Mössbauer splittings were mostly 1.6 to 3 times too large."}, "notes": ["The gradients are for atoms at rest. Vzz is the tensor's principal value of largest size. A coupling is the size of eQVzz/h, for the isotope's tabulated quadrupole moment Q (Stone, IAEA, INDC(NDS)-0833, 2021). A site's number counts its element's sites in the structure's order.", "The gradients are those of the magnetic state, whose order, uneven filling of the orbitals or slight distortion can give a site a gradient or an asymmetry that the structure's symmetry forbids. Where it makes a site's atoms differ, the largest is given. An NQR line leaves out the hyperfine field of that order, which would split it.", "The remaining notes are on the crystal's structure and ground state.", "Without a U, r²SCAN can turn an insulating sulfide or selenide with moments into a metal, as r²SCAN did GaV₄S₈ in our tests, though most such metals had no gap in HSE06 either.", "r²SCAN can give a metal moments that are too large, or that the real one lacks, and can choose the wrong order."], "caution": "Some of these results are doubtful; see the notes after them.", "values": {"sites": {"Rb": {"Vzz_1e21_V_per_m2": -1.59, "asymmetry": 0.75, "isotope": "87Rb", "quadrupole_coupling_size_MHz": 5.12, "highest_NQR_line_MHz": 2.79}, "Cu1": {"Vzz_1e21_V_per_m2": -2.83, "asymmetry": 0.64, "Vzz_axis": "at 45° to its shortest bond (to S)", "isotope": "63Cu", "quadrupole_coupling_size_MHz": 15.0, "highest_NQR_line_MHz": 8.01}, "Cu2": {"Vzz_1e21_V_per_m2": -3.1, "asymmetry": 0.12, "Vzz_axis": "at 44° to its shortest bond (to S)", "isotope": "63Cu", "quadrupole_coupling_size_MHz": 16.5, "highest_NQR_line_MHz": 8.26}, "Cr": {"Vzz_1e21_V_per_m2": null}, "S1": {"Vzz_1e21_V_per_m2": -4.52, "asymmetry": 0.54, "isotope": "33S", "quadrupole_coupling_size_MHz": 7.59, "highest_NQR_line_MHz": 3.97}, "S2": {"Vzz_1e21_V_per_m2": 0.93, "asymmetry": 0.89, "isotope": "33S", "quadrupole_coupling_size_MHz": 1.55, "highest_NQR_line_MHz": 0.874}, "S3": {"Vzz_1e21_V_per_m2": -3.56, "asymmetry": 0.55, "isotope": "33S", "quadrupole_coupling_size_MHz": 5.98, "highest_NQR_line_MHz": 3.13}}}, "structure": {"cell": {"a": 7.355, "b": 18.321, "c": 5.411}, "sites": [["Rb", "4b", 0.25, 0.1832, 0], ["Cu", "4a", 0, 0, 0.2688], ["Cu", "4b", 0.25, 0.3958, 0.2472], ["Cr", "4b", 0.25, 0.3914, 0.7475], ["S", "4b", 0.25, 0.2987, 0.5084], ["S", "4b", 0.25, 0.491, 0.5194], ["S", "8c", 0.0106, 0.3934, 0.9811]], "relaxed_in": "r²SCAN", "starting_structure": "a calculated one from the Open Quantum Materials Database"}, "ground_state": {"method": "r²SCAN", "program": "dft", "energy_above_hull_meV_per_atom": 31, "magnetic_order": "ferromagnetic"}, "notes_on_the_results": {"notes": ["In 10²¹ V/m², Vzz comes out as +0.34 (asymmetry 0.33) at Cr. That isn't given as a value, since it changes much with the k-points.", "By Löwdin's projections, Cu1's d orbitals hold 9.68 electrons, and dxy + dx²−y² − (dxz + dyz)/2 − dz² is −0.02, with z along the axis of Vzz; Cu2's d orbitals hold 9.67 electrons, and dxy + dx²−y² − (dxz + dyz)/2 − dz² is −0.01, with z along the axis of Vzz. These counts move charge from anions to cations, so they compare only between sites with like neighbours, and to about 0.03 electron. A positive imbalance makes Vzz more positive, but uneven p orbitals, which aren't counted, often outweigh it.", "At Rb, S1, S2 and S3, a coarser mesh of k-points may change the gradient by up to a quarter, or by 0.04 × 10²¹ V/m² where it is small.", "Where the asymmetry is near 1, Vzz's sign and axis say little."]}, "run_times": {"this_property": ["r²SCAN single point with electric field gradients, 2 runs (16 atoms, spin-polarised): 66 s (240 k-points) and 2.1 min (560 k-points) on 16 vCPUs (AMD EPYC).", "r²SCAN single point (16 atoms, 320 k-points, spin-polarised): 1.8 min on 16 vCPUs (AMD EPYC).", "Together these used 80 vCPU-minutes."]}}